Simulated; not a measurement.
{"formula": "PaPuS3", "space_group": "Pnma", "property": "orbital make-up of the electronic states", "method": {"name": "r²SCAN, with Löwdin's projections of the states", "program": "our DFT code", "known_error": "In our tests on 61 crystals, our DFT code and VASP agreed within 0.05 eV on a centre and 1 point on a share nine times in ten, but another choice of orbitals often changes a share by 10 to 60% of itself, and typically moves a centre by 0.1 eV, or by 0.3 for an early metal's d and 0.7 for a metal's p."}, "notes": ["Our DFT code projects the states on free atoms' orbitals, made orthogonal by Löwdin's method, and our own script averages over energy, so counts and shares are approximate.", "A shell's centre is the mean energy of the middle 80% of its filled states, over all its element's atoms, and its marks are the means around their 10% and 90% points. Its count includes its share of the bonds, so a formally empty shell has one too.", "Energies are from the Fermi level, and states are counted down to −12 eV, or −17 for Pa 6d, Pu 6d and S 3p. A shell may have gaps between its marks, so its centre is a mean and needn't be a level. Weight in a distant band can pull a mark far out, and the centre too.", "In reality the 5f states of Pa and Pu are much changed by spin–orbit coupling and by correlation, which are left out, so their figures are only a rough guide.", "Densities of states are of both spins, and are converged to about 5%, except beside narrow peaks and in dips. Those at the Fermi level are averaged over about 0.1 eV, so beside a steep edge they take in its tail.", "The rest of the states lies in shells that aren't named, such as most elements' outer s, or in no orbital, as between the atoms. Most metals' empty p shells aren't projected on, so their neighbours' counts and shares take in part of that weight.", "The d shells of Pa and Pu are wide enough to take in part of the neighbours' states, so their weight in the filled states and at the Fermi level can be too high.", "The remaining notes are on the crystal's structure and ground state.", "Few compounds of Pa have been made, so a missing competing phase is likelier than usual.", "A partly filled 5f shell has several states in r²SCAN, and a calculation can end in one that is up to 0.1 eV per atom above the lowest, with another gap and another ranking of the magnetic orders.", "The ground state's moments on protactinium and plutonium are the spins alone, without the orbital moments that spin–orbit coupling brings. The real moments on protactinium and plutonium, and their order, may be quite different, or they may vanish.", "r²SCAN puts the filled 5f levels of protactinium and plutonium too high and the empty ones too low, which can close a gap, and then makes its magnetic order unreliable.", "r²SCAN can give a metal moments that are too large, or that the real one lacks, and can choose the wrong order."], "caution": "The crystal's structure or ground state is in some doubt; see the notes after the results.", "structure": {"cell": {"a": 7.467, "b": 3.95, "c": 15.247}, "sites": [["Pa", "4c", 0.243, 0.25, 0.0426], ["Pu", "4c", 0.3942, 0.25, 0.7915], ["S", "4c", 0.1228, 0.25, 0.4325], ["S", "4c", 0.3278, 0.25, 0.219], ["S", "4c", 0.4931, 0.25, 0.6004]], "relaxed_in": "r²SCAN", "starting_structure": "a calculated one from the Alexandria database"}, "values": {"filled_shells": {"Pa 6d": {"electrons_per_atom": 2.5, "centre_eV": null, "lower_mark_eV": null, "upper_mark_eV": -1.6}, "Pa 5f": {"electrons_per_atom": 1.8, "centre_eV": -1.52, "lower_mark_eV": -4.3, "upper_mark_eV": -0.2}, "Pu 6d": {"electrons_per_atom": 2.0, "centre_eV": null, "lower_mark_eV": null, "upper_mark_eV": -1.4}, "Pu 5f": {"electrons_per_atom": 5.5, "centre_eV": -0.87, "lower_mark_eV": -2.1, "upper_mark_eV": -0.3}, "S 3p": {"electrons_per_atom": 4.4, "centre_eV": -4.2, "lower_mark_eV": -5.7, "upper_mark_eV": -2.9}}, "states_at_the_fermi_level_per_eV_per_atom": 0.43, "mean_states_per_eV_per_atom_in_ranges_from_the_fermi_level": {"−1.5 to 0 eV": 0.93, "−0.3 to 0 eV": 0.88, "0 to 0.3 eV": 0.88, "0 to 1.5 eV": 1.76}, "shares_at_the_fermi_level_percent": {"Pu 5f": 44, "Pa 5f": 37, "Pa 6d": 6, "Pu 6d": 6, "S 3p": 4, "the rest": 2}, "states_at_the_fermi_level_per_eV_per_atom_of_its_element": {"Pa 6d": 0.13, "Pa 5f": 0.79, "Pu 6d": 0.13, "Pu 5f": 0.95, "S 3p": 0.03}}, "ground_state": {"method": "r²SCAN", "program": "our DFT code", "energy_above_hull_meV_per_atom": 0, "magnetic_order": "ferromagnetic", "kind_of_order_is_decided_in_this_method": false}, "notes_on_the_results": {"notes": ["Part of Pa 6d lies far down, among the s bands, which pull its lower mark down to −13.7 eV, and can pull its centre too, which comes out at −5.50 eV, so neither is given as a value.", "Part of Pu 6d lies far down, among the s bands, which pull its lower mark down to −13.7 eV, and can pull its centre too, which comes out at −5.67 eV, so neither is given as a value.", "Within 1.5 eV of the Fermi level the density of states, per eV and atom and averaged over about 0.1 eV, is highest (2.74) at +1.15 eV. Within 1.5 eV of the Fermi level it is lowest (0.25) at the lower end of that range.", "The remaining notes are on the crystal's structure and ground state.", "The magnetic order is undecided, since the lowest states are too close to rank with confidence.", "Spin–orbit coupling takes the ground state's density of states at the Fermi level from 0.43 to 0.74 per eV per atom. So large a change may come from a sharp peak, and is then unreliable."]}, "run_times": {"this_property": ["Our DFT code, r²SCAN single point with density of states (20 atoms, 135 k-points, 765-point k-mesh for the density of states, spin-polarised): 6.1 min on 16 vCPUs (Intel Xeon)."]}}